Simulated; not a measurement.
{"formula": "Ag2O", "space_group": "Ibam", "property": "relaxed structure and formation energy", "method": {"name": "r²SCAN", "program": "dft", "known_error": "On oxides and halides in our tests, it missed measured formation enthalpies by 0.07 eV per atom and volumes by 1% on average. Its competing phases and elements may have used any of our builds. Put on one zero, their energies agreed within 0.13 meV per atom in nine of ten, but about one magnetic run in fifty ended in another state."}, "notes": ["A learned potential took the relaxation's first steps, and DFT finished it. No distortion of lower symmetry was looked for, except any that an order of spins or orbitals brings, so the crystal may be unstable against one.", "The hull is built from a list of measured and predicted phases of these elements, in the same method. Most of those were relaxed by a learned potential and then loosely by DFT, which in a few left the potential's cell as it was.", "In our tests the cohesive energies of 22 transition metals missed by 0.4 eV per atom on average, and a compound carries its elements' errors in proportion.", "A label such as Ag1 counts that element's sites, in the structure's order.", "The formation energy is relative to fcc Ag and O₂ molecules.", "The relaxed crystal is itself among the listed phases, one from the Materials Project.", "r²SCAN puts Cu's and Ag's filled d levels too high, so such a compound's gap is typically 0.8 to 1.5 eV too narrow, and can close."], "caution": "Some of these results are doubtful; see the notes after them.", "structure": {"cell": {"a": 6.641, "b": 9.551, "c": 6.255}, "sites": [["Ag", "4a", 0, 0, 0.25], ["Ag", "4d", 0.5, 0, 0], ["Ag", "8e", 0.25, 0.25, 0.25], ["O", "8j", 0.2241, 0.1057, 0]], "relaxed_in": "r²SCAN", "before_relaxation": {"source": "a calculated one from the Materials Project", "space_group": "Ibam", "cell": {"a": 6.425, "b": 9.719, "c": 6.335}, "sites": [["Ag", "4a", 0, 0, 0.25], ["Ag", "4d", 0.5, 0, 0], ["Ag", "8e", 0.25, 0.25, 0.25], ["O", "8j", 0.2216, 0.1106, 0]]}}, "values": {"formation_energy_eV_per_atom": -0.132, "energy_above_hull_meV_per_atom": 16, "cohesive_energy_eV_per_atom": 2.99, "band_gap_eV": 0.3, "gap_is_direct": false, "least_direct_gap_eV": 0.52, "density_g_per_cm3": 7.76, "volume_Å3_per_atom": 16.53, "magnetic_order": "none", "dimensions_of_bonding": 3, "is_polar": false, "nearest_neighbours_Å": {"Ag–O": 2.09}, "neighbours": {"Ag1": "4 O at 2.38 Å and 6 Ag (4 at 2.91 and 2 at 3.13 Å)", "Ag2": "2 O at 2.09 Å (180° apart) and 2 Ag at 3.13 Å", "Ag3": "2 O at 2.09 Å (180° apart) and 4 Ag (2 at 2.91 and 2 at 3.13 Å)", "O": "5 Ag (3 at 2.09 and 2 at 2.38 Å) [OAg₅ square pyramid]"}, "lowest_mixture_of_other_formulas": [{"formula": "Ag3O", "space_group": "P-31m", "share_of_atoms": 0.667, "formation_energy_eV_per_atom": -0.128, "structure_is_from": "the Materials Project"}, {"formula": "AgO", "space_group": "P2_1/c", "share_of_atoms": 0.333, "formation_energy_eV_per_atom": -0.156, "structure_is_from": "the Materials Project"}], "energy_above_that_mixture_meV_per_atom": 6}, "measured": ["Measured on Ag2O (Pn-3m): band gap 1.2 eV.", "Measured on Ag2O (Pn-3m): band gap 1.2 eV (300 K).", "Measured on Ag2O (Pn-3m): cohesive energy 849.32 kJ/mol (enthalpy of atomisation at 298.15 K).", "Measured on Ag2O (Pn-3m): cohesive energy 2.92 eV per atom (heats of formation).", "Measured on Ag2O (Pn-3m): density 7.1 g/cm³ (293 to 298 K).", "Measured on Ag2O (Pn-3m): density 7200 kg/m³.", "Measured on Ag2O (Pn-3m): density 7.14 g/cm³ (298 K).", "Measured on Ag2O (Pn-3m): formation enthalpy -31.05 kJ/mol (298.15 K).", "Measured on Ag2O (Pn-3m): formation enthalpy -31.1 kJ/mol (298.15 K).", "Measured on Ag2O (Pn-3m): optical gap 1.34 eV (roughly, from a Tauc plot that assumes an indirect gap, at an unstated temperature, by diffuse reflectance, on a powder).", "Measured on Ag2O (Pn-3m): volume 17.98 Å³/atom (diffraction).", "Measured on Ag2O (Pn-3m): volume 17.50 Å³/atom (diffraction)."], "notes_on_the_results": {"notes": ["With a gap as narrow as this crystal's, r²SCAN can put the wrong valley lowest, as it does in Ge.", "Through its 4 O, Ag1 shares edges with 2 Ag, and corners with 12 Ag (Ag–O–Ag 81 to 145°). Through their 2 O, Ag2 and Ag3 each share corners with 8 Ag (Ag–O–Ag 81 to 145°).", "The crystal lies 16 meV per atom above another structure of this formula, a measured one (COD 1010486) in space group Pn-3m. That structure has a formation energy of −0.148 eV per atom and 18.0 Å³ per atom, and is listed with 6 atoms in its primitive cell. On its own mesh of k-points, that structure's gap is 0.2 eV in r²SCAN (a full calculation, which looks between those k-points, may find it up to 1 eV narrower, or closed).", "No moments survive from a start with parallel spins.", "The band gap is indirect, from the zone-boundary point k = (0, 1, 0) to Γ. The least direct gap lies at Γ. Here k is in the reciprocal axes of the conventional cell."]}, "run_times": {"relaxation_and_ground_state": ["The learned potential PET-MAD, first guess at the structure, which DFT may not use (12 atoms): 12 s on 4 vCPUs (AMD EPYC).", "r²SCAN single point, 5 runs (12 atoms): from 9 s (4×4×4 k-mesh, light settings) to 30 s (6×6×6 k-mesh) on 4 vCPUs (Intel Xeon), summing to 87 s.", "r²SCAN relaxation, 2 runs (12 atoms, 5×5×5 k-mesh): 16 s (2 steps) and 17 s (8 steps) on 16 vCPUs (Intel Xeon).", "r²SCAN single point with band energies (12 atoms, 5×5×5 k-mesh, bands at 102 k-points): 14 s on 16 vCPUs (Intel Xeon).", "r²SCAN single point with band energies (12 atoms, 5×5×5 k-mesh, bands at 8 k-points): 14 s on 4 vCPUs (Intel Xeon).", "Together these used 20 vCPU-minutes."]}}